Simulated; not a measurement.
{"formula": "C12H18Cl3NO2Si2Ti", "space_group": "P-1", "property": "orbital make-up of the electronic states", "method": {"name": "r²SCAN+rVV10, with Löwdin's projections of the states", "program": "our DFT code", "known_error": "In our tests on 61 crystals, our DFT code and VASP agreed within 0.05 eV on a centre and 1 point on a share nine times in ten, but another choice of orbitals often changes a share by 10 to 60% of itself, and typically moves a centre by 0.1 eV, or by 0.3 for an early metal's d and 0.7 for a metal's p."}, "notes": ["Our DFT code projects the states on free atoms' orbitals, made orthogonal by Löwdin's method, and our own script averages over energy, so counts and shares are approximate.", "A shell's centre is the mean energy of the middle 80% of its filled states, over all its element's atoms, and its marks are the means around their 10% and 90% points. Its count includes its share of the bonds, so a formally empty shell has one too.", "Energies are from the valence-band top, and states are counted down to −12 eV. A shell may have gaps between its marks, so its centre is a mean and needn't be a level. Weight in a distant band can pull a mark far out, and the centre too.", "The shares of the highest filled and the lowest empty state are means over any states that are degenerate with them. Those within 0.3 eV can differ, since a flatter band nearby can outweigh that state.", "The rest of the states lies in shells that aren't named, such as most elements' outer s, or in no orbital, as between the atoms. Most metals' empty p shells aren't projected on, so their neighbours' counts and shares take in part of that weight.", "The remaining notes are on the crystal's structure and ground state.", "In a crystal of molecules, the gap in r²SCAN+rVV10 was typically 35 to 45% narrower than by G₀W₀ in our tests."], "caution": "Some of these results are doubtful; see the notes after them.", "structure": {"cell": {"a": 6.595, "b": 9.376, "c": 14.85, "alpha": 98.07, "beta": 90.27, "gamma": 97.13}, "sites": [["N", "2i", 0.1766, 0.2176, 0.2725], ["H", "2i", 0.0247, 0.3625, 0.4902], ["H", "2i", 0.0429, 0.3948, 0.9364], ["H", "2i", 0.1749, 0.7833, 0.5216], ["H", "2i", 0.1076, 0.0202, 0.94], ["H", "2i", 0.1549, 0.0728, 0.8319], ["H", "2i", 0.1674, 0.8111, 0.3584], ["H", "2i", 0.1722, 0.3824, 0.6864], ["H", "2i", 0.1466, 0.6655, 0.6046], ["H", "2i", 0.21, 0.9007, 0.8545], ["H", "2i", 0.2724, 0.8716, 0.1961], ["H", "2i", 0.2983, 0.0783, 0.4996], ["H", "2i", 0.3807, 0.9254, 0.0958], ["H", "2i", 0.437, 0.0669, 0.3974], ["H", "2i", 0.4289, 0.2369, 0.4647], ["H", "2i", 0.4777, 0.2137, 0.7021], ["H", "2i", 0.4533, 0.3847, 0.9151], ["H", "2i", 0.4842, 0.0091, 0.203], ["H", "2i", 0.4377, 0.7625, 0.9511], ["Ti", "2i", 0.3353, 0.3885, 0.2573], ["Si", "2i", 0.1048, 0.157, 0.3776], ["Si", "2i", 0.1606, 0.1013, 0.1676], ["C", "2i", 0.0154, 0.8363, 0.3458], ["C", "2i", 0.0413, 0.0273, 0.6496], ["C", "2i", 0.0628, 0.7199, 0.5589], ["C", "2i", 0.1032, 0.9808, 0.8671], ["C", "2i", 0.1616, 0.2656, 0.6774], ["C", "2i", 0.1519, 0.3482, 0.9741], ["C", "2i", 0.2392, 0.2286, 0.0834], ["C", "2i", 0.317, 0.1855, 0.6857], ["C", "2i", 0.3423, 0.9648, 0.1657], ["C", "2i", 0.3394, 0.1325, 0.4405], ["C", "2i", 0.3558, 0.3407, 0.9652], ["C", "2i", 0.4116, 0.2637, 0.0349], ["O", "2i", 0.0775, 0.2807, 0.0435], ["O", "2i", 0.2488, 0.0415, 0.6691], ["Cl", "2i", 0.2083, 0.5547, 0.1857], ["Cl", "2i", 0.3417, 0.6506, 0.7691], ["Cl", "2i", 0.3631, 0.5117, 0.3962]], "relaxed_in": "r²SCAN+rVV10", "starting_structure": "a measured one from the Crystallography Open Database"}, "values": {"filled_shells": {"N 2p": {"electrons_per_atom": 4.3, "centre_eV": -3.36, "lower_mark_eV": -6.8, "upper_mark_eV": -0.9}, "H 1s": {"electrons_per_atom": 0.7, "centre_eV": -5.24, "lower_mark_eV": -10.4, "upper_mark_eV": -3.2}, "Ti 3d": {"electrons_per_atom": 2.2, "centre_eV": -3.21, "lower_mark_eV": -4.6, "upper_mark_eV": -1.7}, "Si 3p": {"electrons_per_atom": 1.6, "centre_eV": -3.94, "lower_mark_eV": -9.8, "upper_mark_eV": -1.9}, "C 2p": {"electrons_per_atom": 3.1, "centre_eV": -4.02, "lower_mark_eV": -8.2, "upper_mark_eV": -0.8}, "O 2p": {"electrons_per_atom": 4.1, "centre_eV": -5.06, "lower_mark_eV": -9.1, "upper_mark_eV": -1.8}, "Cl 3p": {"electrons_per_atom": 5.4, "centre_eV": -2.81, "lower_mark_eV": -3.9, "upper_mark_eV": -1.8}}, "shares_within_0.3_eV_of_the_valence_band_top_percent": {"C 2p": 94, "N 2p": 1, "Cl 3p": 1, "Ti 3d": 1, "Si 3p": 1, "the rest": 1}, "shares_within_0.3_eV_of_the_conduction_band_bottom_percent": {"Ti 3d": 80, "Cl 3p": 13, "N 2p": 2, "C 2p": 1, "Si 3p": 1, "the rest": 2}, "shares_of_the_highest_filled_state_percent": {"C 2p": 95, "N 2p": 1, "Cl 3p": 1, "Ti 3d": 1, "the rest": 1}, "shares_of_the_lowest_empty_state_percent": {"Ti 3d": 80, "Cl 3p": 16, "N 2p": 1, "C 2p": 1, "the rest": 3}}, "ground_state": {"method": "r²SCAN+rVV10", "program": "our DFT code", "energy_above_hull_meV_per_atom": 261, "magnetic_order": "none"}, "notes_on_the_results": {"notes": ["What a shell has below the lowest energy that is counted, as in the 2s bands of N, O and F, is left out, so its count can be short. That limit may run through a band here, so the marks and centres of H 1s may depend on it."]}, "run_times": {"this_property": ["Our DFT code, r²SCAN+rVV10 single point with density of states (78 atoms, 36 k-points, 216-point k-mesh for the density of states): 6.9 min on 16 vCPUs (Intel Xeon)."]}}